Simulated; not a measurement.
{"formula": "Y2Hf2O5Se2", "space_group": "I4/mmm", "property": "refractive index and optical absorption", "method": {"name": "r²SCAN by independent particles, moved to HSE06's gap, without excitons, local fields, phonons or spin–orbit coupling", "program": "dft", "known_error": "In our tests on 54 crystals with direct gaps over 1.2 eV, it missed the refractive index measured below the gap by 3% on average, while Abbe numbers were about a quarter too high, and absorption near the edge was often only half the measured."}, "notes": ["The onsets share the error of HSE06's gap. In our tests on 150 semiconductors to which it gave 1 to 4 eV, HSE06 missed the measured gap by 0.3 eV on average, and was up to about 1 eV too narrow in ionic ones.", "The remaining notes are on the crystal's structure and ground state.", "The gap in r²SCAN is typically 20 to 30% too narrow, by our tests.", "With spin–orbit coupling a gap in r²SCAN is usually too narrow, so it needn't be nearer the real one than the gap without."], "caution": "Some of these results are doubtful; see the notes after them.", "values": {"refractive_index_at_long_wavelengths": 2.28, "electronic_permittivity": 5.2, "refractive_index_at_589_nm": 2.38, "refractive_index_at_589_nm_by_polarisation": {"across c": 2.38, "along c": 2.37}, "birefringence_at_long_wavelengths": 0.005, "birefringence_at_589_nm": 0.015, "abbe_number": 18, "onset_of_direct_absorption_at_1_per_μm_eV": 3.11, "onset_above_band_gap_eV": 0.03, "onset_of_direct_absorption_at_10_per_μm_eV": 4.26, "direct_absorption_at_589_nm_per_μm": 0, "efficiency_of_an_ideal_solar_cell_0.5_μm_thick_by_direct_absorption_percent": 2.8}, "structure": {"cell": {"a": 3.944, "c": 24.362}, "sites": [["Y", "4e", 0, 0, 0.3343], ["Hf", "4e", 0, 0, 0.0796], ["O", "2a", 0, 0, 0], ["O", "8g", 0, 0.5, 0.1031], ["Se", "4e", 0, 0, 0.2065]], "relaxed_in": "r²SCAN", "starting_structure": "a calculated one, made by putting other elements into a structure from the Materials Project or the Crystallography Open Database and relaxing it with the learned potential PET-OMat"}, "ground_state": {"method": "r²SCAN", "program": "dft", "energy_above_hull_meV_per_atom": 35, "magnetic_order": "none"}, "notes_on_the_results": {"notes": ["Every transition is moved up by 0.48 eV, which makes the least direct gap 3.08 eV, as in HSE06. That is also its band gap.", "The transition across r²SCAN's least direct gap, at Γ, is weak: its Kane energy 2|p|²/m is 0.98 eV, as a mean over polarisations (1.5 across c and 0.00 along c). That is summed over the 2 transitions within about 0.03 eV of the lowest. The first transition at that point whose mean Kane energy is 1 eV or more lies 0.56 eV higher.", "Some polarisation reaches 1 per μm at 3.09 eV, and at 3.86 eV all of them do, a spread of 0.76 eV. By axis, it is first reached at 3.09 eV across c and 3.86 eV along c. In between, the strongest absorption falls back to 1.7 per μm, at 3.58 eV.", "Up to 10 eV, the mean ε₂, smoothed, has peaks of 10 at 5.7 eV and 6.4 at 7.7 eV.", "Sunlight (AM1.5G) offers 1.5 mA/cm² above the band gap of 3.08 eV, of which a film 500 nm thick on a mirror, with no reflection at its front, absorbs 1.1. With only the radiative loss of a perfect absorber with that gap, a film's efficiency would be 2.8%.", "Spin–orbit coupling, which is left out, narrows the least direct gap by 0.16 eV, and may move the onsets by as much."]}, "run_times": {"this_property": ["HSE06 single point with band energies (11 atoms, 49 k-points, bands at 1 k-point): 21 s on 16 vCPUs (AMD EPYC).", "r²SCAN single point with independent-particle optics, 2 runs (11 atoms, 100 k-points): 13 s (1 k-point for the optics, 40 empty bands) and 3.0 min (59 empty bands) on 4 vCPUs (AMD EPYC).", "Together these used 18 vCPU-minutes."]}}